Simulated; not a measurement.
{"formula": "SrLu2O4", "space_group": "Fd-3m", "property": "electronic permittivity and Born charges", "method": {"name": "HSE06 perturbation theory, with the ions held, on the structure from r²SCAN", "program": "dft", "known_error": "In our tests of HSE06 on 19 crystals without moments, the electronic permittivity was typically 2% from the measured one, and at worst 35% too low."}, "notes": ["The indices and the reflectance, at normal incidence, hold well below the gap and above the vibrations, and the polarisability is by Clausius and Mossotti's relation.", "Tensors have x along a and y in the plane of a and b, and a Born tensor is that of the atom at its site's listed position, with a row for each direction of the field.", "The structure's stability wasn't tested in HSE06.", "The remaining notes are on the crystal's structure and ground state.", "The gap in r²SCAN is typically 20 to 30% too narrow, by our tests."], "caution": "The crystal's structure or ground state is in some doubt; see the notes after the results.", "structure": {"origin_choice": 2, "cell": {"a": 9.608}, "sites": [["Sr", "8a", 0.125, 0.125, 0.125], ["Lu", "16d", 0.5, 0.5, 0.5], ["O", "32e", 0.2677, 0.2677, 0.2677]], "relaxed_in": "r²SCAN", "starting_structure": "a calculated one from the Alexandria database"}, "values": {"electronic_permittivity": 3.38, "refractive_index": 1.84, "principal_refractive_indices": [1.837, 1.837, 1.837], "birefringence": 0.0, "reflectance_below_the_gap": 0.087, "electronic_polarisability_Å3_per_formula_unit": 11.7, "electronic_permittivity_tensor": [[3.38, 0, 0], [0, 3.38, 0], [0, 0, 3.38]], "born_charges_e": [{"site": "Sr", "mean": 2.48}, {"site": "Lu", "mean": 3.5, "tensor": [[3.5, 0.62, 0.62], [0.62, 3.5, 0.62], [0.62, 0.62, 3.5]]}, {"site": "O", "mean": -2.37, "tensor": [[-2.37, 0.03, 0.03], [0.03, -2.37, 0.03], [0.03, 0.03, -2.37]]}]}, "ground_state": {"method": "r²SCAN", "program": "dft", "energy_above_hull_meV_per_atom": 39, "magnetic_order": "none"}, "notes_on_the_results": {"notes": ["The remaining notes are on the crystal's structure and ground state.", "The crystal lies 39 meV per atom above another structure of this formula, one from the Materials Project in space group Pnma."]}, "run_times": {"this_property": ["HSE06 single point (14 atoms, 16 k-points): 8 s on 16 vCPUs (AMD EPYC).", "HSE06 DFPT permittivity and Born charges with their ground state (14 atoms, 16 k-points, further k-points of its own for the field's response): 42 s on 16 vCPUs (AMD EPYC).", "Together these used 13 vCPU-minutes."]}}